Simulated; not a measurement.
{"formula": "KLiCeBr5", "space_group": "C2/c", "property": "magnetic ground state among collinear orders", "method": {"name": "r²SCAN+U (U = 1 eV on Ce)", "program": "dft", "known_error": "On oxides and halides of Ce and uranium we have tested it on only two measured magnets, which are too few to give its error."}, "notes": ["The moments are spins alone, and a site's is that within a sphere whose radius is about 0.4 of its atom's shortest bond.", "The electrons with a U may settle in several states, and this is the lowest that a search found in this cell. The moment on Ce is the spin alone, without the orbital moment, which opposes the spin and is usually larger.", "In our tests on UO₂, CeO₂ and CeF₃, the gap in r²SCAN+U was about 1 to 3 eV too narrow (against the measured gaps in Chen and Kaltsoyannis, J. Phys. Chem. C 126, 11426, 2022; Lukens et al., Chemical Science, 2023; and Itoh et al., Journal of Luminescence, 2009)."], "caution": "Some of these results are doubtful; see the notes after them.", "structure": {"cell": {"a": 9.283, "b": 12.752, "c": 10.605, "beta": 112.54}, "sites": [["K", "4e", 0, 0.3622, 0.25], ["Li", "4e", 0, 0.6893, 0.25], ["Ce", "4a", 0, 0, 0], ["Br", "4e", 0, 0.0995, 0.25], ["Br", "8f", 0.1287, 0.199, 0.6278], ["Br", "8f", 0.1806, 0.4309, 0.9381]], "relaxed_in": "r²SCAN+U (U = 1 eV on Ce)", "starting_structure": "a calculated one from the Alexandria database"}, "values": {"magnetic_order": "antiferromagnetic", "kind_of_order_is_decided_in_this_method": false, "net_moment_μB_per_formula_unit": 0.0, "site_moments_μB": {"Ce": [1.01, -1.01]}, "list_of_orders": [{"order": "the ground state's order (spins opposed in all of the Ce–Ce pairs at 5.30 Å and none at 7.89 Å)", "energy_meV_per_magnetic_atom": -0.2}, {"order": "spins opposed in all of the Ce–Ce pairs at 5.30 Å and all at 7.89 Å", "energy_meV_per_magnetic_atom": -0.1}, {"order": "spins opposed in half of the Ce–Ce pairs at 5.30 Å and all at 7.89 Å", "energy_meV_per_magnetic_atom": -0.1}, {"order": "spins opposed in half of the Ce–Ce pairs at 5.30 Å and none at 7.89 Å", "energy_meV_per_magnetic_atom": -0.1}, {"order": "parallel spins", "energy_meV_per_magnetic_atom": 0}]}, "ground_state": {"method": "r²SCAN+U", "program": "dft", "energy_above_hull_meV_per_atom": 43}, "notes_on_the_results": {"notes": ["By their coarse meshes of k-points, the list's energies can be several meV off.", "The lowest orders that were compared lie within 1 meV per magnetic atom of each other, so in this method the crystal would order only below about 10 K, if at all, unless other pairs of spins couple more strongly.", "The magnetic order is undecided, since the lowest states are too close to rank with confidence. One of them has a net moment of 1.0 μB per formula unit, and the values are for another. Spins are opposed in all of the Ce–Ce pairs at 5.30 Å. The spins form alternating (001) layers, 4.9 Å apart.", "This is the lowest state found from eight collinear starts. The list's distances and energies, per Ce, are from rougher runs with fewer k-points, on the structure relaxed from parallel spins. With the full k-points, and relaxed only where that promised a gain, this state lies 0.1 meV per Ce below parallel spins. Relaxing this order promised next to no gain, so its structure is the one to which the parallel start relaxed. The list leaves out further states, from 0.0 up."]}}